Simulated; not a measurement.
{"formula": "La6P3TeS2", "space_group": "C2/m", "property": "plasma frequency and Fermi velocity", "method": {"name": "r²SCAN+rVV10", "program": "The DFT code and BoltzTraP2 26.3.1", "known_error": "In our tests on 28 metals, its plasma frequencies missed the measured ones by 13% in the median and were mostly too high, most of all in the magnets Fe and FeSn, at 1.7 and 2.6 times the measured."}, "notes": ["BoltzTraP2 interpolated the bands from 10112 irreducible k-points. The sums over the Fermi surface are at 300 K, without spin–orbit coupling. The plasma frequency is Drude's, unscreened. All electrons are taken to have one mean free path λ, which isn't calculated. Correlations that make electrons heavier are left out."], "values": {"plasma_frequency_eV": 3.6, "rms_fermi_velocity_1e5_m_per_s": 5.94, "resistivity_times_mean_free_path_1e-16_ohm_m2": 23.6, "lowest_plasma_frequency_eV": 3.35, "highest_plasma_frequency_eV": 3.76, "resistivity_times_mean_free_path_along_best_axis_1e-16_ohm_m2": 22.3, "resistivity_times_mean_free_path_along_worst_axis_1e-16_ohm_m2": 26.1}, "structure": {"cell": {"a": 18.72, "b": 4.268, "c": 8.619, "beta": 103.73}, "sites": [["La", "4i", 0.1654, 0, 0.0867], ["La", "4i", 0.1746, 0, 0.5831], ["La", "4i", 0.4995, 0, 0.7712], ["P", "2a", 0, 0, 0], ["P", "4i", 0.3349, 0, 0.6686], ["Te", "2c", 0, 0, 0.5], ["S", "4i", 0.3314, 0, 0.1647]], "relaxed_in": "r²SCAN+rVV10", "starting_structure": "a calculated one from the Alexandria database"}, "ground_state": {"method": "r²SCAN+rVV10", "program": "dft", "energy_above_hull_meV_per_atom": 29, "magnetic_order": "none"}, "notes_on_the_results": {"notes": ["The plasma frequency is 3.76 eV at 9° from the normal to the bc plane, 3.66 along b and 3.35 at 9° from c, with a root mean square of 3.60. On their own k-mesh, these sums have 0.39 states per eV and atom at the Fermi level.", "The resistivity times λ is 22.3 × 10⁻¹⁶ Ω m² at 7° from the normal to the bc plane, 22.8 along b and 26.1 at 7° from c, with a harmonic mean of 23.6."]}, "run_times": {"this_property": ["r²SCAN+rVV10 single point with band energies, 19 runs (12 atoms, 135 k-points): from 13 s (bands at 69 k-points) to 96 s (bands at 1,171 k-points) on 16 vCPUs, summing to 16 min.", "BoltzTraP2, band interpolation and Boltzmann transport, 4 runs (12 atoms, 5 bands): from 3 s (69 irreducible k-points) to 9 s (1,171 irreducible k-points) on 4 vCPUs (Intel Xeon), summing to 23 s.", "BoltzTraP2, band interpolation and Boltzmann transport, 2 runs (12 atoms, 5 bands): 34 s (3,554 irreducible k-points) and 5.9 min (10,112 irreducible k-points) on 32 vCPUs (AMD EPYC).", "Together these used 7.8 vCPU-hours."]}}